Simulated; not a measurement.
{"material": "amorphous W₇₇Cu₂₃", "nominal_atomic_percent": {"Cu": 23.0, "W": 77.0}, "how_its_cells_were_made": "The learned potential PET-MAD-S 1.6 cooled 6 melts of about 100 atoms (starting temperature 2700 to 3000 K) at 21 to 190 K/ps, with its pressure corrected to DFT's, to 45% of their starting temperature, and then to 300 K in a few ps. VASP, in r²SCAN at one k-point, without spin, then relaxed each glass's atoms and volume at 0 K. So fast a quench leaves more disorder than a real glass has, and the composition may really crystallise or unmix.", "cells": 6, "density": {"method": "The volume that VASP's r²SCAN gave after the learned potential's quench.", "known_error": "Against 31 measured amorphous metals it was 3% high on average, and its root-mean-square error in a change was 9%.", "g_per_cm3": 16.9}, "resistivity": {"method": "Calculated by the Kubo–Greenwood formula, in r²SCAN without spin, by our plane-wave PAW DFT code, at 500 eV on a shifted 3×3×3 mesh. The formula's delta function is broadened to a half-width of 0.1 eV at 1/e of its height. The cells' conductivities are averaged over the axes and then over the cells. The structure is VASP's relaxed one, with no thermal motion, so the temperature enters only by the Fermi function. Spin–orbit coupling, localisation beyond the cell, and a real sample's impurities, voids and surfaces are left out.", "known_error": "It narrowly missed our bar on 93 measured amorphous metals with under 40% of Mn, Fe and Co. It was about 10% low on average, and the root-mean-square error of the logarithm was 26% (32% among films), against 53% for one constant. By a split made afterwards, the 71 that are based on transition metals give 21% against 28%, with 83% of clearly different pairs in the right order, where our bar is 85%. All ten that measure over 300 µΩ cm came out at 0.4 to 0.7 of that. Only one of the 93 held nitrogen, and none was a boride or phosphide of an early transition metal.", "numerical_tests": "In tests on other cells, a 4×4×4 mesh moved seven resistivities by −2 to +7%. In PBEsol, 200 atoms moved three glasses' by about 1%, and raised a better conductor's by 19%. Our own sum on VASP's matrix elements agreed within 3% in three cells, in r²SCAN and PBEsol.", "cautions": ["Some of these results are doubtful; see the notes after them."], "at_300_k_microohm_cm": 150.0, "its_standard_error_over_the_cells": 4.0, "by_cell_microohm_cm": {"1": 141.0, "2": 156.0, "3": 138.0, "4": 157.0, "5": 153.0, "6": 160.0}, "at_other_broadenings_microohm_cm": {"0.05 eV": 157.0, "0.2 eV": 147.0, "0.4 eV": 140.0}, "notes_on_the_results": {"cautions": ["In cell 3, Bragg reflections are stronger than in most of our glasses, and such partial order can lower the resistivity.", "In cells 2, 4 and 5, the program found no broadening at which the conductivity is level at 300 K.", "Among the checked alloys that were calculated at 100 to 200 µΩ cm, one constant did as well as this method (22%), so a small difference from another such alloy may not be real."]}}, "thermal_conductivity": {"method": "The electrons' part is from the same Kubo–Greenwood sums, in r²SCAN without spin, by our plane-wave PAW DFT code. The vibrations' part is by the harmonic theory of Allen and Feldman, in r²SCAN without spin, by our plane-wave PAW DFT code. That relaxed the atoms of cells 1 and 2 again, and found the force constants by perturbation theory, at 500 eV and Γ with the levels smeared by 0.2 eV. They were interpolated to 4×4×4 wavevectors, and the theory's delta function was given a standard deviation of 0.45 to 0.48 meV. The structure is frozen at every temperature. Anharmonicity and the long free paths of sound waves are left out.", "known_error": "It failed our check on 17 totals from laboratories, with a root-mean-square error of the logarithm of 44%, against 42% for a guess from one resistivity for all. Without one paper's three Fe–Sn films, whose values are indirect, those are 27 and 39%. By a split made afterwards, the seven non-magnetic ones, all bulk glasses of Zr or Pd, give 9 and 15%, but are too few to judge by. The electrons' part has the resistivity's error. In five non-magnetic glasses the vibrations' part was 0.4 to 0.8 of what the measured total leaves after the Wiedemann–Franz law. Only room temperature was compared.", "total_at_300_k_w_per_m_k": 5.53, "electrons_part_at_300_k_w_per_m_k": 4.94, "their_lorenz_number_v2_per_k2": 2.47e-08, "vibrations_part_at_300_k_w_per_m_k": 0.59, "total_by_temperature_w_per_m_k": {"100 K": 2.1, "150 K": 2.99, "200 K": 3.84, "250 K": 4.69, "300 K": 5.53, "400 K": 7.22, "500 K": 8.93, "600 K": 10.7}}, "thermopower": {"method": "The same Kubo–Greenwood sums, in r²SCAN without spin, by our plane-wave PAW DFT code.", "known_error": "It isn't converged in the mesh or the broadening, and halving or doubling that flipped its sign in about a third of 270 alloys. In three papers' nine glasses, eight of them based on Ca or Ga, its sign was right, and its root-mean-square error was 4 µV/K, against 6 for guessing zero. It didn't follow their changes with composition.", "at_300_k_microvolt_per_k": 2.9, "its_standard_error_over_the_cells": 2.0, "at_other_broadenings_microvolt_per_k": {"0.05 eV": 2.8, "0.2 eV": 1.5}}, "density_of_states": {"method": "Our sums over the same levels, in r²SCAN without spin, by our plane-wave PAW DFT code, each broadened by exp(−x²/s²) with s = 0.15 eV, and counting both spins.", "known_error": "It wasn't checked against measurements. A measured Sommerfeld coefficient is larger than the bare one, by the electrons' coupling to vibrations and spins.", "at_the_fermi_level_per_ev_and_atom": 0.62, "bare_sommerfeld_coefficient_mj_per_k2_and_mole_of_atoms": 1.5, "by_depth_below_the_fermi_level_per_ev_and_atom": {"0.5 eV": 0.77, "1 eV": 0.88, "1.5 eV": 1.01, "2 eV": 1.14, "2.5 eV": 1.3, "3 eV": 1.53, "3.5 eV": 1.65, "4 eV": 1.57, "4.5 eV": 1.08, "5 eV": 0.9, "5.5 eV": 0.97, "6 eV": 0.44, "6.5 eV": 0.24, "7 eV": 0.11, "7.5 eV": 0.14, "8 eV": 0.08}}, "thermodynamics": {"method": "Our harmonic sums over the modes of cells 1 and 2, in r²SCAN without spin, by our plane-wave PAW DFT code, at constant volume and with no part for electrons or spins.", "known_error": "They weren't checked against measurements. They leave out anharmonicity, expansion, the glass transition and the configurational entropy.", "heat_capacity_j_per_g_k": {"100 K": 0.111, "150 K": 0.134, "200 K": 0.144, "250 K": 0.149, "300 K": 0.152, "400 K": 0.156, "500 K": 0.157, "600 K": 0.158}, "vibrational_entropy_at_300_k_j_per_k_and_mole_of_atoms": 37.0, "zero_point_energy_mev_per_atom": 27.1}, "notes_on_the_results": {"remarks": ["1 of the 6 melts showed Bragg peaks at first, and ended amorphous only when cooled again, faster."]}, "run_times": ["r²SCAN ground state and Kubo–Greenwood sums in our DFT code, 6 runs (97 to 103 atoms): 261 to 377 s each on 16 vCPUs (AMD EPYC).", "r²SCAN relaxation, perturbation theory and Allen–Feldman sums in our DFT code, 2 runs (97 to 103 atoms): 725 to 949 s each on 16 vCPUs (AMD EPYC)."]}